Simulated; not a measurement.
{"formula": "Sc2(CN2)3", "space_group": "R-3c", "property": "point defect", "of": {"defect": "S on N's site"}, "method": {"name": "HSE06 supercell at one k-point, with the atoms held where r²SCAN left them after a search in PBEsol, and corrected for its size", "program": "VASP 6.6.1, with our DFT code for the band gap and the permittivities, and pydefect 0.10.1 for the correction"}, "notes": ["Charges from +1 to −3 were calculated, in a supercell of 66 atoms whose images lie 10.2 Å apart. There, at one mean-value k-point, away from Γ, VASP relaxed 17 defect structures with PBEsol, and then, with r²SCAN, the best at each charge that the defect held. A relaxation stops, often at its first step in the second functional, once it is predicted to gain under 4 meV more in the first or 8 meV in the second, and that gain is counted. One that runs out of steps may have up to 50 meV left. The size correction (after Kumagai and Oba) uses a static permittivity of 7.6 to 18.4 by axis.", "Only the nearest neighbours are listed, so longer bonds may be left out.", "The remaining notes are on the crystal's structure and ground state.", "The gap in r²SCAN is typically 20 to 30% too narrow, by our tests."], "caution": "Some of these results are doubtful; see the notes after them.", "structure": {"cell": {"a": 5.958, "c": 28.96}, "sites": [["Sc", "12c", 0, 0, 0.1649], ["C", "18e", 0.3026, 0, 0.25], ["N", "36f", 0.0011, 0.4021, 0.957]], "relaxed_in": "r²SCAN", "starting_structure": "a calculated one from the Materials Project"}, "values": {"host_band_gap_eV": 4.67, "stable_charges": [1, -1, -2], "transition_levels": [{"charges": "+1/-1", "above_valence_band_eV": 3.34, "below_conduction_band_eV": 1.33}, {"charges": "-1/-2", "above_valence_band_eV": 4.48, "below_conduction_band_eV": 0.19}]}, "ground_state": {"method": "r²SCAN", "program": "our DFT code", "energy_above_hull_meV_per_atom": 0, "magnetic_order": "none"}, "notes_on_the_results": {"notes": ["VASP then ran HSE06 on five of the defect's structures and on the perfect cell, with the atoms held. Those are the states that were stable in r²SCAN or might become so, and the hybrid hasn't tested any other charge. The valence-band top is the perfect cell's highest level, moved by r²SCAN's step from its k-point to the true top, and the gap of 4.7 eV is HSE06's by our DFT code.", "As the Fermi level rises through the gap, the defect's charge goes from +1 to −1, then −2. (+1/−1) lies 3.34 eV above the valence-band top and 1.33 eV below the conduction-band bottom. It takes more than one electron at once (negative U), and there the charge 0 lies 0.13 eV higher. (−1/−2) lies 4.48 eV above the valence-band top and 0.19 eV below the conduction-band bottom.", "Counting from the valence-band top, the study from r²SCAN's energies, in the same gap, has (+1/−1) at 3.19 eV; (−1/−2) at 4.21 eV; (−2/−3) at 4.65 eV.", "At a charge of +1, it has 1 C at 1.60 Å, where N had 1 C at 1.22 Å, and lies 1.1 Å off the site. At a charge of −1, it has 1 C at 1.83 Å and 2 Sc at 2.57 Å, where N had 1 C at 1.22 Å and 2 Sc at 2.18 to 2.23 Å, and lies 1.3 Å off the site. At a charge of −2, with one unpaired electron and 62% of the atoms' spin on two Sc and one C, it has 1 C at 1.85 Å and 2 Sc at 2.52 to 2.56 Å, where N had 1 C at 1.22 Å and 2 Sc at 2.18 to 2.23 Å, and lies 1.4 Å off the site.", "At a charge of −3, HSE06 leaves a force of 1.0 eV/Å, net of any in the perfect cell, on an atom of a localised state that misses being stable by 0.23 eV, so that state might gain up to some tenths of an eV by relaxing.", "That near the conduction-band bottom, and at so high a charge, (−1/−2) may not lie in the gap at all, given the error of the correction for the cell's size.", "HSE06 often makes so wide a gap too narrow, by a few tenths of an eV or, in the widest, by over 2 eV, so levels may lie further from one edge or both than is given, and one just inside the true gap may be missed."], "on_the_method": {"known_error": "Twenty donors' levels were 0.13 eV from measured ones on average, but the eight deeper than 0.1 eV were 0.3 off and the worst 1.2."}}, "run_times": {"this_property": ["Our DFT code, r²SCAN single point (22 atoms, 32 k-points): 6 s on 4 vCPUs (AMD EPYC 9R45).", "Our DFT code, HSE06 single point with band energies (22 atoms, 25 k-points, bands at 6 k-points): 93 s on 16 vCPUs (AMD EPYC).", "Our DFT code, r²SCAN single point with band energies (22 atoms, 64 k-points, bands at 4 k-points): 9 s on 4 vCPUs (AMD EPYC).", "Our DFT code, r²SCAN DFPT Γ-point phonons, permittivity and Born charges with their ground state (22 atoms, 32 k-points, further k-points of its own for the field's response): 82 s on 4 vCPUs (Intel Xeon 6975P-C).", "pydefect, finite-size charge corrections, 25 runs: 2 to 4 s each on 4 vCPUs (AMD EPYC), summing to 73 s.", "Its runs, timed or not, include those on the perfect crystal, and the semilocal search for the defect's structures."]}}